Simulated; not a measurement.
{"formula": "Ba3Mg9Ag2", "space_group": "Immm", "property": "relaxed structure and formation energy", "method": {"name": "r²SCAN", "program": "dft", "known_error": "On alloys and other crystals with few anions or none in our tests, it missed measured formation enthalpies by 0.05 eV per atom and volumes by 1.5% on average. Its competing phases and elements may have used any of our builds. Put on one zero, their energies agreed within 0.13 meV per atom in nine of ten, but about one magnetic run in fifty ended in another state."}, "notes": ["A learned potential took the relaxation's first steps, and DFT finished it. No distortion of lower symmetry was looked for, except any that an order of spins or orbitals brings, so the crystal may be unstable against one.", "The hull is built from a list of measured and predicted phases of these elements, in the same method. Most of those were relaxed by a learned potential and then loosely by DFT, which in a few left the potential's cell as it was.", "In our tests the cohesive energies of 22 transition metals missed by 0.4 eV per atom on average, and a compound carries its elements' errors in proportion.", "The states at the Fermi level are averaged over about 0.1 eV.", "A label such as Ba1 counts that element's sites, in the structure's order.", "The formation energy is relative to bcc Ba, hcp Mg and fcc Ag.", "Our list of phases has no other structure of this formula, so none was compared."], "structure": {"cell": {"a": 5.122, "b": 11.328, "c": 14.383}, "sites": [["Ba", "2a", 0, 0, 0], ["Ba", "4i", 0, 0, 0.3112], ["Mg", "2d", 0.5, 0, 0.5], ["Mg", "8l", 0, 0.2827, 0.1103], ["Mg", "8l", 0, 0.3449, 0.3275], ["Ag", "4h", 0, 0.2197, 0.5]], "relaxed_in": "r²SCAN", "before_relaxation": {"source": "a calculated one from the Alexandria database", "space_group": "Immm", "cell": {"a": 5.109, "b": 11.282, "c": 14.528}, "sites": [["Ba", "2a", 0, 0, 0], ["Ba", "4i", 0, 0, 0.3113], ["Mg", "2d", 0.5, 0, 0.5], ["Mg", "8l", 0, 0.2824, 0.113], ["Mg", "8l", 0, 0.3495, 0.3282], ["Ag", "4h", 0, 0.2209, 0.5]]}}, "values": {"formation_energy_eV_per_atom": -0.048, "energy_above_hull_meV_per_atom": 95, "cohesive_energy_eV_per_atom": 1.99, "band_gap_eV": 0.0, "states_at_fermi_level_per_eV_per_atom": 0.65, "unenhanced_sommerfeld_coefficient_mJ_per_K2_per_mol_of_atoms": 1.52, "density_g_per_cm3": 3.37, "volume_Å3_per_atom": 29.81, "magnetic_order": "none", "dimensions_of_bonding": 3, "is_polar": false, "nearest_neighbours_Å": {"Mg–Ag": 2.86, "Mg–Mg": 2.93, "Ba–Mg": 3.57, "Ba–Ag": 3.68}, "neighbours": {"Ba1": "12 Mg (4 at 3.57 and 8 at 3.98 Å), 4 Ag at 4.08 Å and 2 Ba at 4.48 Å", "Ba2": "2 Ag at 3.68 Å, 14 Mg at 3.69 to 4.31 Å and 1 Ba at 4.48 Å", "Mg1": "4 Mg at 2.93 Å, 4 Ag at 3.57 Å and 4 Ba at 3.73 Å", "Mg2": "5 Mg at 2.93 to 3.20 Å, 2 Ag at 3.01 Å and 3 Ba (1 at 3.57 and 2 at 3.73 Å)", "Mg3": "1 Ag at 2.86 Å, 4 Mg (2 at 3.07, 1 at 3.20 and 1 at 3.51 Å) and 5 Ba (2 at 3.69, 1 at 3.91 and 2 at 3.98 Å)", "Ag": "8 Mg (2 at 2.86, 4 at 3.01 and 2 at 3.57 Å) and 4 Ba (2 at 3.68 and 2 at 4.08 Å)"}, "lowest_mixture_of_other_formulas": [{"formula": "BaMg9Ag2", "space_group": "I4_1/amd", "share_of_atoms": 0.367, "formation_energy_eV_per_atom": -0.14, "structure_is_from": "Alexandria"}, {"formula": "BaMg2Ag", "space_group": "Cmcm", "share_of_atoms": 0.327, "formation_energy_eV_per_atom": -0.19, "structure_is_from": "Alexandria"}, {"formula": "BaMg2", "space_group": "P6_3/mmc", "share_of_atoms": 0.306, "formation_energy_eV_per_atom": -0.097, "structure_is_from": "the Materials Project"}], "energy_above_that_mixture_meV_per_atom": 95}, "notes_on_the_results": {"notes": ["No moments survive from a start with parallel spins. The first, coarse run had moments, which died in the relaxation."]}, "run_times": {"relaxation_and_ground_state": ["The learned potential PET-MAD, first guess at the structure, which DFT may not use (14 atoms): 20 s on 4 vCPUs (AMD EPYC).", "r²SCAN single point, 2 runs (14 atoms): 17 s (80 k-points, light settings) and 51 s (24 k-points, spin-polarised) on 4 vCPUs (Intel Xeon).", "r²SCAN single point, 2 runs (14 atoms): 15 s (80 k-points, spin-polarised, light settings) and 27 s (288 k-points) on 16 vCPUs (Intel Xeon).", "r²SCAN relaxation, 2 runs (14 atoms, 96 k-points, spin-polarised, 6 steps): 51 to 63 s each on 16 vCPUs (Intel Xeon).", "r²SCAN single point with band energies (14 atoms, 135 k-points, bands at 114 k-points): 28 s on 16 vCPUs (Intel Xeon).", "Together these used 55 vCPU-minutes."]}}